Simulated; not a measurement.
{"property": "formation energy and charge levels of a defect in a 2D semiconductor or insulator", "host": "monolayer MoS₂ (2H) under 2% biaxial compression", "formula": "MoS2", "defect": "an adatom of S", "symbol": "S_ad", "series": ["Adatoms on monolayer MoS₂ under 2% biaxial compression, with what is put in changing", "S_ad in monolayer MoS₂, with the biaxial strain changing"], "method": "Plane-wave PAW DFT in our DFT code, on a free-standing monolayer that repeats only in its plane, with no symmetry and no vibrations. r²SCAN+rVV10 made 71 rough relaxations in a cell of 48 sites at one k-point, from different sites, remade bonds, random moves and net spins, and from the lowest neutral shapes among 120 relaxations in the learned potential PET-MAD and in another. r²SCAN+rVV10 relaxed the lowest few at each charge in the main cell of 108 sites at Γ, and HSE06, which has no dispersion here, relaxed the lowest few of those, and each charge's shape at the next. r²SCAN+rVV10 also tried HSE06's lowest. rev-vdW-DF2 relaxed only r²SCAN+rVV10's lowest, or failing that HSE06's. Each of these three functionals has its own lattice, which is strained and held. Forces were brought under 0.025 eV/Å. The charges from −2 to +2 were tried. The screened hybrid is a single point on HSE06's structure. It is r²SCAN with a share of exact exchange that follows the sheet's calculated screening, from 6% at short range to 100% at long range. Spin–orbit coupling is only in the values that name it, which are single points with any moment along the normal. Each listed charge's lowest state in the main cell was tested by our DFT code's search for lower electronic states. A charged cell is corrected to a lone defect by our own form of the dielectric-slab correction (after Komsa and others, Phys. Rev. X 4, 031044), with r²SCAN+rVV10's static polarisabilities and the far atoms' potentials.", "lab_check_and_known_error": "This kind missed its lab check for levels, sites and ionisation energies, and passed it for the type of doping. The levels were measured by tunnelling in Mo and W dichalcogenides on substrates, while these sheets are free, and are themselves uncertain by 0.1 to 0.35 eV. With spin–orbit shifts added, HSE06's one-electron levels missed 21 measured depths by 0.30 eV on average (14% of the gap, against a mark of 10%), mostly by being shallower, and ordered 87% of clearly different pairs rightly. Its charge transition levels missed 12 by 0.29 eV (15%), the screened hybrid's by 0.27 (14%), and both ordered only 55% rightly. HSE06 had the measured type of doping in 24 of 26 cases, and the site, shape or spin in 10 of 14, some of them measured on thicker crystals, and two hosts' ionisation energies missed by 3% on average. Before doubtful measurements were set aside those were 25 of 29, 10 of 15 and, for three hosts, 6%. No formation energy was checked against a measurement. In r²SCAN+rVV10, and mostly in Mo and W dichalcogenides, a cell about twice as large moved formation energies and levels by 0.02 eV on average (under 1% of the mean energy or gap), though a shallow carrier's can move by 0.2. In that functional VASP repeated 49 formation energies to 0.02 eV on average (0.7% of their mean size), and 99 levels to under 0.01 eV (0.3% of the gap). In 59 cases from across this kind, a search with three times the starts found an HSE06 state that was over 0.1 eV lower (4% of a typical gap) at 10 of 195 charges, by up to 0.85 eV, though at none in a Mo or W dichalcogenide.", "definitions": "A defect counts as named while its guests stay near their sites and no other atom leaves its own by most of a bond. Other defects of the same atoms, such as swaps, weren't searched in full. Charge transition levels are thermodynamic, between the lowest shapes and spins found at each charge, and include the weakly screened energy of charging a sheet in vacuum. Of the band gaps, only the screened hybrid's and G₀W₀'s have that energy too, so a level just beyond another method's edge (a negative depth) can be inside a free sheet's gap. The screened hybrid's depths can be a few tenths of an eV too large, as its gap is mostly wider than G₀W₀'s and lacks spin–orbit coupling. A substrate or a dielectric would narrow the gap, and make donors and acceptors shallower. A carrier spreads over the cell if its mean weight on the outer half of the atoms is over 60% of that on all. A charge that is only such a carrier isn't counted, and a method that doesn't hold a charge has no value for its levels. A defect that is positive at mid-gap acts as a donor, and one that is negative as an acceptor, while a neutral one may still be a deep trap. There two charges are given where a level lies within 0.1 eV, and a neutral defect's spread carrier counts as given up. The screening length is 2π times the in-plane polarisability. One-electron levels are Kohn–Sham eigenvalues above that method's valence band, aligned by the far atoms with no charge correction. They're among the ten bands on either side of the last filled one, less those that spread over the cell. Without spin or spin–orbit coupling each holds two electrons. HSE06's solid reservoirs have r²SCAN+rVV10's cells, which are scaled to its own minimum unless they hold layers, chains or molecules. In a limit that is rich in one of the host's elements, the monolayer sets the other's, and no further compound is considered. A method in which the monolayer is unstable against its elements has no such limits. Heights count from the bent sheet, and nearest atoms are in Å from the defect's middle, with z along the normal. Moments are Hirshfeld's. A small v is a vacancy.", "notes": ["At the charge +2, r²SCAN+rVV10 didn't hold a further hole at the defect.", "At the charge +1, HSE06 didn't hold a further hole at the defect.", "In HSE06 the level to the charge -2 lies well inside the conduction band, and isn't listed."], "host_values": {"lattice_constants_Å": {"HSE06": [3.087], "r²SCAN+rVV10": [3.109], "rev-vdW-DF2": [3.107]}, "bonds_in_HSE06_Å": {"Mo–S": [2.37]}, "band_gap_eV": {"HSE06": 2.5, "screened hybrid": 3.01, "r²SCAN+rVV10": 2.03, "rev-vdW-DF2": 1.81, "r²SCAN+rVV10 with spin–orbit coupling": 1.92}, "valence_band_from_the_vacuum_eV": {"HSE06": -6.28, "screened hybrid": -6.58, "r²SCAN+rVV10": -6.1, "rev-vdW-DF2": -6.07, "r²SCAN+rVV10 with spin–orbit coupling": -6.03}, "static_screening_length_in_r²SCAN+rVV10_Å": 41.1, "formation_energy_eV_per_formula_unit": {"HSE06": -2.88, "r²SCAN+rVV10": -2.73, "rev-vdW-DF2": -2.64}}, "formation_energy_when_neutral_eV": {"from α-S": {"HSE06": 1.18, "r²SCAN+rVV10": 1.06, "rev-vdW-DF2": 1.05}, "Mo-rich": {"HSE06": 2.62, "r²SCAN+rVV10": 2.43, "rev-vdW-DF2": 2.37}, "S-rich": {"HSE06": 1.18, "r²SCAN+rVV10": 1.06, "rev-vdW-DF2": 1.05}}, "energy_released_as_the_free_neutral_atom_joins_the_sheet_eV": {"HSE06": 1.65, "r²SCAN+rVV10": 2.01, "rev-vdW-DF2": 2.1}, "charge_with_the_Fermi_level_at_mid_gap": {"HSE06": "0", "screened hybrid": "0", "r²SCAN+rVV10": "0", "rev-vdW-DF2": "0"}, "charges_stable_within_the_gap": {"HSE06": [0], "screened hybrid": [0, -1]}, "charge_transition_levels": [{"transition": "(0/-1)", "from_the_vacuum_eV": {"HSE06": -3.66, "screened hybrid": -3.76, "r²SCAN+rVV10": -3.85, "rev-vdW-DF2": -4.01, "r²SCAN+rVV10 with spin–orbit coupling": -3.85}, "above_the_valence_band_eV": {"HSE06": 2.62, "screened hybrid": 2.81, "r²SCAN+rVV10": 2.25, "rev-vdW-DF2": 2.06, "r²SCAN+rVV10 with spin–orbit coupling": 2.18}, "below_the_conduction_band_eV": {"HSE06": -0.12, "screened hybrid": 0.2, "r²SCAN+rVV10": -0.22, "rev-vdW-DF2": -0.25, "r²SCAN+rVV10 with spin–orbit coupling": -0.25}}], "agreement_of_the_methods": "HSE06, r²SCAN+rVV10 and rev-vdW-DF2 agree on the sign of the formation energy from the elements, and span 0.13 eV, or 11% of the largest. HSE06, screened hybrid, r²SCAN+rVV10 and rev-vdW-DF2 agree on its charge at mid-gap. From the vacuum, the 4 functionals' (0/-1) levels span 0.35 eV, or 14% of HSE06's gap.", "states": [{"charge": 0, "method": "HSE06", "net_spin_μB": 0, "structure": "One S lies 1.89 Å beyond the sheet's outer plane of atoms, in line with a site of S along the normal, with 1 S at 1.93 Å.", "Bader_charges_e": ["S -0.13"], "one_electron_levels_in_the_gap_eV": {"HSE06": [], "r²SCAN+rVV10 with spin–orbit coupling": []}, "nearest_atoms": ["S 0.00 0.00 3.45", "S 0.00 0.00 1.52", "S -1.55 2.67 1.56", "S 1.55 2.67 1.56", "S 3.09 0.00 1.56", "S -3.09 0.00 1.56", "S 1.54 -2.68 1.56", "S -1.54 -2.68 1.56"]}, {"charge": -1, "method": "HSE06", "net_spin_μB": 1, "structure": "One S lies 1.99 Å beyond the sheet's outer plane of atoms, in line with a site of S along the normal, with 1 S at 1.96 Å.", "largest_moments_μB": ["Mo 0.10", "Mo 0.09", "Mo 0.09", "S 0.09", "S 0.06", "S 0.05"], "Bader_charges_e": ["S -0.27"], "one_electron_levels_in_the_gap_eV": {"HSE06": ["0.10 (×2): up, filled, 59% on Mo, 41% on S", "2.02: up, filled, 52% on S, 48% on Mo", "0.15 (×2): down, filled, 57% on Mo, 43% on S"], "r²SCAN+rVV10 with spin–orbit coupling": ["0.03: filled", "0.10: filled", "0.13: filled", "1.71: filled"]}, "charge_correction_eV": 0.87, "nearest_atoms": ["S 0.00 0.00 3.56", "S 0.00 0.00 1.61", "S -1.54 2.67 1.57", "S -3.08 0.00 1.57", "S 1.55 2.67 1.57", "S -1.54 -2.67 1.57", "S 3.09 0.00 1.57", "S 1.54 -2.67 1.57"]}], "lowest_neutral_shapes_of_the_search": [{"method": "r²SCAN+rVV10, roughly, in the small cell", "above_the_lowest_eV": 0.0, "net_spin_μB": 0, "structure": "One S lies 1.89 Å beyond the sheet's outer plane of atoms, in line with a site of S along the normal, with 1 S at 1.93 Å."}, {"method": "r²SCAN+rVV10, roughly, in the small cell", "above_the_lowest_eV": 2.36, "net_spin_μB": 0, "structure": "One S lies 1.07 Å beyond the sheet's outer plane of atoms, with 1 S at 1.97 Å and 1 Mo at 2.63 Å. Of the host's atoms, these have drawn apart: Mo–S from 2.39 to 3.23 Å."}], "run_times": ["r²SCAN+rVV10 single point in our DFT code (48 atoms): 12 s on 4 vCPUs (AMD EPYC).", "r²SCAN+rVV10 rough relaxations of the search, up to eight in turn, in our DFT code, 12 runs (49 atoms): 125 to 1,205 s each on 4 vCPUs (AMD EPYC, Intel Xeon).", "relaxations with a learned potential, and not DFT (49 atoms): 10 s on one shared H100.", "relaxations with the learned potential PET-MAD, and not DFT (49 atoms): 101 s on 16 vCPUs (Intel Xeon).", "r²SCAN+rVV10 single point in our DFT code, 5 runs (108 to 109 atoms): 25 to 54 s each on 16 vCPUs (AMD EPYC, Intel Xeon).", "r²SCAN+rVV10 relaxation in our DFT code, 6 runs (109 atoms): 34 to 199 s each on 16 vCPUs (AMD EPYC, Intel Xeon).", "HSE06 single point in our DFT code (108 atoms): 11 s on one H200.", "HSE06 relaxation in our DFT code, 4 runs (109 atoms): 11 to 16 s each on one H100.", "HSE06 search for a lower electronic state in our DFT code, 3 runs (109 atoms): 28 to 42 s each on one H100.", "r²SCAN+rVV10 search for a lower electronic state in our DFT code, 3 runs (109 atoms): 156 to 236 s each on 16 vCPUs (AMD EPYC).", "screened hybrid single point in our DFT code (108 atoms): 22 s on one H200.", "screened hybrid single point with a search for a lower electronic state in our DFT code, 3 runs (109 atoms): 39 to 77 s each on one H100.", "rev-vdW-DF2 single point in our DFT code (108 atoms): 20 s on 16 vCPUs (AMD EPYC).", "rev-vdW-DF2 relaxation with a search for a lower electronic state in our DFT code, 3 runs (109 atoms): 79 to 217 s each on 16 vCPUs (AMD EPYC, Intel Xeon).", "r²SCAN+rVV10 spin–orbit single point in our DFT code (108 atoms): 13 s on one H200.", "r²SCAN+rVV10 spin–orbit single point with a search for a lower electronic state in our DFT code, 3 runs (109 atoms): 15 to 37 s each on one H100."]}